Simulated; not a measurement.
{"formula": "Sr2Ir2Ge2B", "space_group": "C2/m", "property": "orbital make-up of the electronic states", "method": {"name": "r²SCAN, with Löwdin's projections of the states", "program": "our DFT code", "known_error": "In our tests on 61 crystals, our DFT code and VASP agreed within 0.05 eV on a centre and 1 point on a share nine times in ten, but another choice of orbitals often changes a share by 10 to 60% of itself, and typically moves a centre by 0.1 eV, or by 0.3 for an early metal's d and 0.7 for a metal's p."}, "notes": ["Our DFT code projects the states on free atoms' orbitals, made orthogonal by Löwdin's method, and our own script averages over energy, so counts and shares are approximate.", "A shell's centre is the mean energy of the middle 80% of its filled states, over all its element's atoms, and its marks are the means around their 10% and 90% points. Its count includes its share of the bonds, so a formally empty shell has one too.", "Energies are from the Fermi level, and states are counted down to −12 eV, or −17 for Ge 4s, Ge 4p and B 2p. A shell may have gaps between its marks, so its centre is a mean and needn't be a level. Weight in a distant band can pull a mark far out, and the centre too.", "Densities of states are of both spins, and are converged to about 5%, except beside narrow peaks and in dips. Those at the Fermi level are averaged over about 0.1 eV, so beside a steep edge they take in its tail.", "The rest of the states lies in shells that aren't named, such as most elements' outer s, or in no orbital, as between the atoms. Most metals' empty p shells aren't projected on, so their neighbours' counts and shares take in part of that weight.", "The empty d shell of Sr is projected on for the shares, and not for the counts.", "The d shell of Sr is wide enough to take in part of the neighbours' states, so its weight at the Fermi level can be too high.", "These states are calculated without spin–orbit coupling, which would split Ir 5d."], "values": {"filled_shells": {"Ir 5d": {"electrons_per_atom": 8.1, "centre_eV": -3.5, "lower_mark_eV": -5.7, "upper_mark_eV": -1.6}, "Ge 4s": {"electrons_per_atom": 1.6, "centre_eV": -8.86, "lower_mark_eV": -10.3, "upper_mark_eV": -3.2}, "Ge 4p": {"electrons_per_atom": 3.2, "centre_eV": -3.13, "lower_mark_eV": -5.3, "upper_mark_eV": -0.8}, "B 2p": {"electrons_per_atom": 2.5, "centre_eV": -3.55, "lower_mark_eV": -5.3, "upper_mark_eV": -1.1}}, "states_at_the_fermi_level_per_eV_per_atom": 0.29, "mean_states_per_eV_per_atom_in_ranges_from_the_fermi_level": {"−1.5 to 0 eV": 0.37, "−0.3 to 0 eV": 0.27, "0 to 0.3 eV": 0.33, "0 to 1.5 eV": 0.38}, "shares_at_the_fermi_level_percent": {"Ge 4p": 29, "Ir 5d": 29, "Sr 4d": 25, "B 2p": 6, "Ge 4s": 2, "the rest": 8}, "states_at_the_fermi_level_per_eV_per_atom_of_its_element": {"Sr 4d": 0.25, "Ir 5d": 0.3, "Ge 4s": 0.024, "Ge 4p": 0.3, "B 2p": 0.13}}, "structure": {"cell": {"a": 11.587, "b": 4.296, "c": 7.464, "beta": 127.78}, "sites": [["Sr", "4i", 0.4384, 0, 0.6908], ["Ir", "4i", 0.1933, 0, 0.0799], ["Ge", "4i", 0.1831, 0, 0.7402], ["B", "2a", 0, 0, 0]], "relaxed_in": "r²SCAN", "starting_structure": "a calculated one from the Alexandria database"}, "ground_state": {"method": "r²SCAN", "program": "our DFT code", "energy_above_hull_meV_per_atom": 0, "magnetic_order": "none"}, "notes_on_the_results": {"notes": ["Within 1.5 eV of the Fermi level the density of states, per eV and atom and averaged over about 0.1 eV, is highest (0.59) at −1.15 eV. Within 1.5 eV of the Fermi level it is lowest (0.24) at −0.35 eV."]}, "run_times": {"this_property": ["Our DFT code, r²SCAN single point with density of states, 2 runs (7 atoms, 10×10×10 k-mesh, 18×18×18 k-mesh for the density of states): 60 to 61 s each on 16 vCPUs (AMD EPYC).", "Of these, the runs added for the analysis of the shells (methods run: r²SCAN) used 16 vCPU-minutes.", "Of these, the runs added for the analysis of the Fermi level (methods run: r²SCAN) used 16 vCPU-minutes.", "A calculation may also rest on runs that weren't added for it."]}}